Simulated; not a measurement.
{"material": "amorphous Ge₂₈Sb₂₇Te₃₉Se₆", "nominal_atomic_percent": {"Ge": 28.0, "Sb": 27.0, "Se": 6.0, "Te": 39.0}, "how_its_cells_were_made": "A learned potential (a NEP) cooled 6 melts of about 100 atoms (starting temperature 1200 K) at 0.7 to 2.1 K/ps, under 0.3 GPa, and another, PET-MAD, annealed them. VASP, in r²SCAN+rVV10 without spin, then relaxed each glass's atoms and volume at 0 K. The melts were cooled under a load, which was chosen to bring six trial glasses near their measured densities. So fast a quench leaves more disorder than a real glass has, and the composition may really crystallise or unmix.", "cell": "Number 1 of 6. One cell's values scatter about the glass's.", "atoms_in_the_cell": {"Ge": 27, "Sb": 26, "Se": 6, "Te": 38}, "structure": {"method": "A learned potential's quench, last relaxed in r²SCAN+rVV10 by our DFT code.", "cubic_cell_side_angstrom": 14.559, "positions_angstrom": {"Ge": [[10.93, 11.25, 12.22], [1.24, 11.77, 7.23], [3.15, 5.3, 12.33], [10.95, 4.33, 9.85], [11.41, 3.9, 5.57], [4.73, 13.41, 10.19], [5.5, 6.3, 0.67], [7.69, 2.67, 0.83], [7.58, 3.81, 8.15], [11.79, 1.52, 0.87], [5.78, 2.19, 8.55], [2.12, 3.11, 8.53], [0.84, 7.99, 5.93], [3.24, 0.57, 11.63], [9.69, 13.98, 2.92], [10.8, 11.17, 5.85], [0.13, 11.03, 0.18], [13.13, 5.51, 8.6], [13.65, 8.12, 1.74], [10.8, 10.52, 1.83], [5.76, 4.1, 3.88], [6.47, 9.8, 1.57], [3.95, 10.31, 4.51], [12.17, 6.03, 4.31], [7.33, 2.29, 12.79], [4.78, 8.38, 6.02], [3.52, 6.89, 2.14]], "Sb": [[2.63, 14.14, 7.27], [10.34, 5.84, 7.28], [9.01, 4.34, 12.02], [11.04, 0.33, 10.81], [2.9, 8.97, 13.29], [7.74, 5.53, 6.06], [14.34, 4.36, 0.63], [8.44, 14.16, 6.46], [13.78, 6.75, 12.59], [11.44, 7.02, 10.93], [11.81, 3.77, 13.88], [13.44, 0.44, 7.51], [7.39, 12.98, 3.89], [13.48, 8.19, 7.72], [0.33, 0.33, 0.48], [0.29, 9.32, 11.93], [4.06, 12.76, 0.02], [3.89, 2.41, 0.7], [5.1, 11.24, 8.59], [10.77, 9.71, 10.01], [11.31, 8.17, 5.81], [8.27, 12.08, 12.27], [1.71, 7.95, 9.73], [9.47, 7.17, 13.07], [11.29, 13.11, 0.93], [8.25, 10.47, 4.97]], "Se": [[5.3, 4.63, 13.52], [6.37, 8.27, 14.15], [2.14, 6.66, 14.23], [12.62, 9.78, 3.28], [5.04, 0.39, 13.36], [1.48, 10.28, 5.21]], "Te": [[13.79, 12.83, 2.25], [5.77, 7.26, 3.86], [6.06, 1.51, 2.57], [9.17, 11.91, 8.03], [2.39, 10.87, 9.42], [0.69, 0.29, 5.34], [4.11, 2.22, 6.55], [2.92, 6.67, 6.79], [11.04, 14.07, 5.19], [6.79, 7.76, 7.58], [0.23, 6.55, 3.81], [2.63, 0.13, 2.1], [8.84, 8.88, 2.69], [7.57, 5.12, 1.95], [4.15, 3.01, 10.42], [3.16, 4.29, 2.87], [9.74, 2.32, 8.29], [13.33, 12.0, 7.97], [0.89, 0.82, 9.53], [13.74, 2.35, 2.59], [8.25, 9.08, 11.25], [12.72, 2.54, 11.44], [2.33, 10.21, 1.44], [0.55, 5.19, 10.48], [7.26, 5.44, 10.16], [6.98, 0.15, 9.68], [7.74, 12.05, 0.46], [11.57, 9.44, 14.04], [13.85, 3.75, 6.76], [9.76, 2.12, 2.49], [4.23, 7.45, 10.87], [5.14, 11.45, 11.97], [9.33, 0.4, 13.07], [11.51, 6.29, 1.71], [4.76, 12.48, 6.0], [12.86, 13.02, 11.97], [1.45, 2.79, 13.45], [1.62, 12.93, 13.13]]}}, "density": {"method": "The volume that VASP's r²SCAN+rVV10 gave after the learned potential's quench.", "known_error": "It was about 4% under the measured density in 32 chalcogenide glasses and films.", "g_per_cm3": 5.62}, "thermal_conductivity": {"method": "Calculated by the harmonic theory of Allen and Feldman, in r²SCAN+rVV10 without spin, by our plane-wave PAW DFT code. That relaxed the cell's atoms again at its volume, to 0.003 eV/Å, and found its force constants by perturbation theory, at 300 eV and Γ. They were interpolated to 4×4×4 wavevectors. The long-ranged forces of the Born charges are left out in this cell, where the filled and empty levels at that k-point, which may be a defect's, lie within 0.5 eV, and the levels there are smeared by 0.05 eV. A mode's diffusivity sums its couplings to the others by the heat flux, and we gave that sum's delta function a Gaussian's standard deviation of 0.32 meV, which is four spacings of the lower half of the modes. The modes have Bose–Einstein statistics, and the structure is frozen at every temperature. Anharmonicity, the long free paths of sound waves, any electrons' heat and a film's interfaces are left out.", "known_error": "It usually reads low, and it failed its check on changes. For about 35 chalcogenide glasses and films at room temperature, it gave a median of about 0.75 of the measured value, and 0.6 to 1.15 for eight in ten. Most bulk selenides read about 0.7, as did Ge₂Sb₂Te₅, the best-measured film, while one laboratory's films and two Te-rich glasses mostly read high. It followed the changes among bulk Ge–Ga–Se glasses, but among like tellurides it did worse than assuming none. Other temperatures are unchecked, and many such glasses soften or crystallise below 600 K.", "at_300_k_w_per_m_k": 0.15, "along_x_y_and_z_at_300_k_w_per_m_k": [0.148, 0.168, 0.135], "by_temperature_w_per_m_k": {"100 K": 0.141, "150 K": 0.146, "200 K": 0.149, "250 K": 0.15, "300 K": 0.15, "400 K": 0.151, "500 K": 0.151, "600 K": 0.151}}, "notes_on_the_results": {"remarks": ["2 of the 6 melts showed Bragg peaks at first, and ended amorphous only when cooled again, faster."]}, "run_times": ["r²SCAN+rVV10 relaxation, perturbation theory and Allen–Feldman sums in our DFT code (97 atoms): 901 s on 16 vCPUs (AMD EPYC)."]}